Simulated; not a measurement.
{"series": "exchange with a surface group, as the face changes (reaction: AsH₃(g) + H* → AsH₂* + H₂(g); crystal: Ge; cover of the other sites: H; at a surface Ge atom)", "what_changes": "the face", "about": "These values are gathered from the members' own records, and the series may have further members that aren't given here. A pair of members is compared in the methods that have both. The methods disagree on it if two put it in opposite orders, each by more than any stated margin, and it's otherwise too close to tell if one is within that margin. Signs are counted likewise. A percentage is null where the mean size is within the margin. Agreement between methods doesn't show that they're right.", "quantities": [{"quantity": "the barrier from the lowest earlier minimum on the surface to the saddle, in eV", "methods_and_checks": ["Plane-wave PAW DFT on slabs in the DFT code, with no zero-point terms. A learned potential proposed the structures, r²SCAN+rVV10 converged them, and any other method is a single point on those. This sort of step hasn't been checked against measurements. Where 17 of our saddles' energies from the gas were set against experiments, mostly for small molecules on silicon and metals, r²SCAN+rVV10 was off by 0.38 eV on average (70% of their mean size), and too low in 16. On the same structures the error was 0.30 eV (55%) in rev-vdW-DF2, 0.28 eV (51%) in RPBE. RPBE has no dispersion term, so can put a state that dispersion binds, as it does a large adsorbed molecule, far too high. The methods' agreement is therefore also counted without it. A value “on a cluster” is a hybrid's on the slab, corrected to the named method on a cluster that is cut from it, and so isn't independent of that hybrid's."], "members": [{"member": "(001)-2×1", "r²SCAN+rVV10": 1.83, "CCSD(T) on a cluster": 2.27, "HSE06-D3(BJ)": 1.94, "rev-vdW-DF2": 1.6, "RPBE": 1.6, "ωB97M-V": 2.36}, {"member": "(110)", "r²SCAN+rVV10": 1.88, "CCSD(T) on a cluster": 2.26, "HSE06-D3(BJ)": 1.92, "rev-vdW-DF2": 1.67, "RPBE": 1.87, "ωB97M-V": 2.33}, {"member": "(111)", "r²SCAN+rVV10": 1.74, "CCSD(T) on a cluster": 2.07, "HSE06-D3(BJ)": 1.81, "rev-vdW-DF2": 1.53, "RPBE": 1.73, "ωB97M-V on a cluster": 2.15}], "agreement": {"margin": 0.03, "all methods but CCSD(T) on a cluster and RPBE and ωB97M-V on a cluster": {"on_each_member's_sign": {"agree": 3, "disagree": 0}, "on_each_pair's_order": {"agree": 2, "disagree": 0, "too_close_to_tell": 1}}, "all methods": {"on_each_member's_sign": {"agree": 3, "disagree": 0}, "on_each_pair's_order": {"agree": 1, "disagree": 1, "too_close_to_tell": 1}}, "HSE06-D3(BJ) against r²SCAN+rVV10": {"on_each_member's_sign": {"agree": 3, "disagree": 0}, "on_each_pair's_order": {"agree": 2, "disagree": 0, "too_close_to_tell": 1}, "mean_difference": 0.0733, "mean_absolute_difference_as_percent_of_the_mean_size": 4.0, "mean_absolute_difference_in_changes_between_members_as_percent_of_their_mean_size": 50.0}, "rev-vdW-DF2 against r²SCAN+rVV10": {"on_each_member's_sign": {"agree": 3, "disagree": 0}, "on_each_pair's_order": {"agree": 3, "disagree": 0}, "mean_difference": -0.217, "mean_absolute_difference_as_percent_of_the_mean_size": 11.9, "mean_absolute_difference_in_changes_between_members_as_percent_of_their_mean_size": 14.3}, "ωB97M-V against r²SCAN+rVV10": {"on_each_member's_sign": {"agree": 2, "disagree": 0}, "on_each_pair's_order": {"agree": 0, "disagree": 0, "too_close_to_tell": 1}, "mean_difference": 0.49, "mean_absolute_difference_as_percent_of_the_mean_size": 26.4, "mean_absolute_difference_in_changes_between_members_as_percent_of_their_mean_size": 160.0}, "CCSD(T) on a cluster against r²SCAN+rVV10": {"on_each_member's_sign": {"agree": 3, "disagree": 0}, "on_each_pair's_order": {"agree": 2, "disagree": 0, "too_close_to_tell": 1}, "mean_difference": 0.383, "mean_absolute_difference_as_percent_of_the_mean_size": 21.1, "mean_absolute_difference_in_changes_between_members_as_percent_of_their_mean_size": 78.6}, "RPBE against r²SCAN+rVV10": {"on_each_member's_sign": {"agree": 3, "disagree": 0}, "on_each_pair's_order": {"agree": 2, "disagree": 1}, "mean_difference": -0.0833, "mean_absolute_difference_as_percent_of_the_mean_size": 4.6, "mean_absolute_difference_in_changes_between_members_as_percent_of_their_mean_size": 157.1}}}, {"quantity": "the largest rise on the whole way from the reactants to the products, any desorption included, in eV", "methods_and_checks": ["Plane-wave PAW DFT on slabs in the DFT code, with no zero-point terms. A learned potential proposed the structures, r²SCAN+rVV10 converged them, and any other method is a single point on those. This sort of step hasn't been checked against measurements. Where 17 of our saddles' energies from the gas were set against experiments, mostly for small molecules on silicon and metals, r²SCAN+rVV10 was off by 0.38 eV on average (70% of their mean size), and too low in 16. On the same structures the error was 0.30 eV (55%) in rev-vdW-DF2, 0.28 eV (51%) in RPBE. RPBE has no dispersion term, so can put a state that dispersion binds, as it does a large adsorbed molecule, far too high. The methods' agreement is therefore also counted without it. A value “on a cluster” is a hybrid's on the slab, corrected to the named method on a cluster that is cut from it, and so isn't independent of that hybrid's."], "members": [{"member": "(001)-2×1", "r²SCAN+rVV10": 1.83, "CCSD(T) on a cluster": 2.27, "HSE06-D3(BJ)": 1.94, "rev-vdW-DF2": 1.6, "RPBE": 1.8, "ωB97M-V": 2.36}, {"member": "(110)", "r²SCAN+rVV10": 1.88, "CCSD(T) on a cluster": 2.26, "HSE06-D3(BJ)": 1.92, "rev-vdW-DF2": 1.67, "RPBE": 1.95, "ωB97M-V": 2.33}, {"member": "(111)", "r²SCAN+rVV10": 1.74, "CCSD(T) on a cluster": 2.07, "HSE06-D3(BJ)": 1.81, "rev-vdW-DF2": 1.53, "RPBE": 1.86, "ωB97M-V on a cluster": 2.15}], "agreement": {"margin": 0.03, "all methods but CCSD(T) on a cluster and RPBE and ωB97M-V on a cluster": {"on_each_member's_sign": {"agree": 3, "disagree": 0}, "on_each_pair's_order": {"agree": 2, "disagree": 0, "too_close_to_tell": 1}}, "all methods": {"on_each_member's_sign": {"agree": 3, "disagree": 0}, "on_each_pair's_order": {"agree": 1, "disagree": 1, "too_close_to_tell": 1}}, "HSE06-D3(BJ) against r²SCAN+rVV10": {"on_each_member's_sign": {"agree": 3, "disagree": 0}, "on_each_pair's_order": {"agree": 2, "disagree": 0, "too_close_to_tell": 1}, "mean_difference": 0.0733, "mean_absolute_difference_as_percent_of_the_mean_size": 4.0, "mean_absolute_difference_in_changes_between_members_as_percent_of_their_mean_size": 50.0}, "rev-vdW-DF2 against r²SCAN+rVV10": {"on_each_member's_sign": {"agree": 3, "disagree": 0}, "on_each_pair's_order": {"agree": 3, "disagree": 0}, "mean_difference": -0.217, "mean_absolute_difference_as_percent_of_the_mean_size": 11.9, "mean_absolute_difference_in_changes_between_members_as_percent_of_their_mean_size": 14.3}, "ωB97M-V against r²SCAN+rVV10": {"on_each_member's_sign": {"agree": 2, "disagree": 0}, "on_each_pair's_order": {"agree": 0, "disagree": 0, "too_close_to_tell": 1}, "mean_difference": 0.49, "mean_absolute_difference_as_percent_of_the_mean_size": 26.4, "mean_absolute_difference_in_changes_between_members_as_percent_of_their_mean_size": 160.0}, "CCSD(T) on a cluster against r²SCAN+rVV10": {"on_each_member's_sign": {"agree": 3, "disagree": 0}, "on_each_pair's_order": {"agree": 2, "disagree": 0, "too_close_to_tell": 1}, "mean_difference": 0.383, "mean_absolute_difference_as_percent_of_the_mean_size": 21.1, "mean_absolute_difference_in_changes_between_members_as_percent_of_their_mean_size": 78.6}, "RPBE against r²SCAN+rVV10": {"on_each_member's_sign": {"agree": 3, "disagree": 0}, "on_each_pair's_order": {"agree": 2, "disagree": 1}, "mean_difference": 0.0533, "mean_absolute_difference_as_percent_of_the_mean_size": 4.0, "mean_absolute_difference_in_changes_between_members_as_percent_of_their_mean_size": 107.1}}}, {"quantity": "the saddle's energy from the gas, in eV", "methods_and_checks": ["Plane-wave PAW DFT on slabs in the DFT code, with no zero-point terms. A learned potential proposed the structures, r²SCAN+rVV10 converged them, and any other method is a single point on those. This sort of step hasn't been checked against measurements. Where 17 of our saddles' energies from the gas were set against experiments, mostly for small molecules on silicon and metals, r²SCAN+rVV10 was off by 0.38 eV on average (70% of their mean size), and too low in 16. On the same structures the error was 0.30 eV (55%) in rev-vdW-DF2, 0.28 eV (51%) in RPBE. RPBE has no dispersion term, so can put a state that dispersion binds, as it does a large adsorbed molecule, far too high. The methods' agreement is therefore also counted without it. A value “on a cluster” is a hybrid's on the slab, corrected to the named method on a cluster that is cut from it, and so isn't independent of that hybrid's."], "members": [{"member": "(001)-2×1", "r²SCAN+rVV10": 1.63, "CCSD(T) on a cluster": 2.0, "HSE06-D3(BJ)": 1.61, "rev-vdW-DF2": 1.42, "RPBE": 1.8, "ωB97M-V": 2.09}, {"member": "(110)", "r²SCAN+rVV10": 1.73, "CCSD(T) on a cluster": 2.07, "HSE06-D3(BJ)": 1.7, "rev-vdW-DF2": 1.53, "RPBE": 1.95, "ωB97M-V": 2.15}, {"member": "(111)", "r²SCAN+rVV10": 1.6, "CCSD(T) on a cluster": 1.85, "HSE06-D3(BJ)": 1.56, "rev-vdW-DF2": 1.4, "RPBE": 1.86, "ωB97M-V on a cluster": 1.94}], "agreement": {"margin": 0.03, "all methods but CCSD(T) on a cluster and RPBE and ωB97M-V on a cluster": {"on_each_member's_sign": {"agree": 3, "disagree": 0}, "on_each_pair's_order": {"agree": 2, "disagree": 0, "too_close_to_tell": 1}}, "all methods": {"on_each_member's_sign": {"agree": 3, "disagree": 0}, "on_each_pair's_order": {"agree": 2, "disagree": 1}}, "HSE06-D3(BJ) against r²SCAN+rVV10": {"on_each_member's_sign": {"agree": 3, "disagree": 0}, "on_each_pair's_order": {"agree": 2, "disagree": 0, "too_close_to_tell": 1}, "mean_difference": -0.03, "mean_absolute_difference_as_percent_of_the_mean_size": 1.8, "mean_absolute_difference_in_changes_between_members_as_percent_of_their_mean_size": 15.4}, "rev-vdW-DF2 against r²SCAN+rVV10": {"on_each_member's_sign": {"agree": 3, "disagree": 0}, "on_each_pair's_order": {"agree": 2, "disagree": 0, "too_close_to_tell": 1}, "mean_difference": -0.203, "mean_absolute_difference_as_percent_of_the_mean_size": 12.3, "mean_absolute_difference_in_changes_between_members_as_percent_of_their_mean_size": 7.7}, "ωB97M-V against r²SCAN+rVV10": {"on_each_member's_sign": {"agree": 2, "disagree": 0}, "on_each_pair's_order": {"agree": 1, "disagree": 0}, "mean_difference": 0.44, "mean_absolute_difference_as_percent_of_the_mean_size": 26.2, "mean_absolute_difference_in_changes_between_members_as_percent_of_their_mean_size": 40.0}, "CCSD(T) on a cluster against r²SCAN+rVV10": {"on_each_member's_sign": {"agree": 3, "disagree": 0}, "on_each_pair's_order": {"agree": 2, "disagree": 0, "too_close_to_tell": 1}, "mean_difference": 0.32, "mean_absolute_difference_as_percent_of_the_mean_size": 19.4, "mean_absolute_difference_in_changes_between_members_as_percent_of_their_mean_size": 92.3}, "RPBE against r²SCAN+rVV10": {"on_each_member's_sign": {"agree": 3, "disagree": 0}, "on_each_pair's_order": {"agree": 2, "disagree": 0, "too_close_to_tell": 1}, "mean_difference": 0.217, "mean_absolute_difference_as_percent_of_the_mean_size": 13.1, "mean_absolute_difference_in_changes_between_members_as_percent_of_their_mean_size": 69.2}}}, {"quantity": "the adsorption energy, in eV", "methods_and_checks": ["Plane-wave PAW DFT on slabs in the DFT code, with no zero-point terms. A learned potential proposed the structures, r²SCAN+rVV10 converged them, and any other method is a single point on those. This sort of step hasn't been checked against measurements. Where 17 of our saddles' energies from the gas were set against experiments, mostly for small molecules on silicon and metals, r²SCAN+rVV10 was off by 0.38 eV on average (70% of their mean size), and too low in 16. On the same structures the error was 0.30 eV (55%) in rev-vdW-DF2, 0.28 eV (51%) in RPBE. RPBE has no dispersion term, so can put a state that dispersion binds, as it does a large adsorbed molecule, far too high. The methods' agreement is therefore also counted without it. A value “on a cluster” is a hybrid's on the slab, corrected to the named method on a cluster that is cut from it, and so isn't independent of that hybrid's."], "members": [{"member": "(001)-2×1", "r²SCAN+rVV10": -0.21, "CCSD(T) on a cluster": -0.27, "HSE06-D3(BJ)": -0.33, "rev-vdW-DF2": -0.19, "RPBE": 0.2, "ωB97M-V": -0.27}, {"member": "(110)", "r²SCAN+rVV10": -0.15, "CCSD(T) on a cluster": -0.18, "HSE06-D3(BJ)": -0.22, "rev-vdW-DF2": -0.14, "RPBE": 0.07, "ωB97M-V": -0.18}, {"member": "(111)", "r²SCAN+rVV10": -0.14, "CCSD(T) on a cluster": -0.22, "HSE06-D3(BJ)": -0.24, "rev-vdW-DF2": -0.13, "RPBE": 0.12, "ωB97M-V on a cluster": -0.21}], "agreement": {"margin": 0.03, "all methods but CCSD(T) on a cluster and RPBE and ωB97M-V on a cluster": {"on_each_member's_sign": {"agree": 3, "disagree": 0}, "on_each_pair's_order": {"agree": 2, "disagree": 0, "too_close_to_tell": 1}}, "all methods": {"on_each_member's_sign": {"agree": 0, "disagree": 3}, "on_each_pair's_order": {"agree": 0, "disagree": 3}}, "HSE06-D3(BJ) against r²SCAN+rVV10": {"on_each_member's_sign": {"agree": 3, "disagree": 0}, "on_each_pair's_order": {"agree": 2, "disagree": 0, "too_close_to_tell": 1}, "mean_difference": -0.0967, "mean_absolute_difference_as_percent_of_the_mean_size": 58.0, "mean_absolute_difference_in_changes_between_members_as_percent_of_their_mean_size": 71.4}, "rev-vdW-DF2 against r²SCAN+rVV10": {"on_each_member's_sign": {"agree": 3, "disagree": 0}, "on_each_pair's_order": {"agree": 2, "disagree": 0, "too_close_to_tell": 1}, "mean_difference": 0.0133, "mean_absolute_difference_as_percent_of_the_mean_size": 8.0, "mean_absolute_difference_in_changes_between_members_as_percent_of_their_mean_size": 14.3}, "ωB97M-V against r²SCAN+rVV10": {"on_each_member's_sign": {"agree": 2, "disagree": 0}, "on_each_pair's_order": {"agree": 1, "disagree": 0}, "mean_difference": -0.045, "mean_absolute_difference_as_percent_of_the_mean_size": 25.0, "mean_absolute_difference_in_changes_between_members_as_percent_of_their_mean_size": 50.0}, "CCSD(T) on a cluster against r²SCAN+rVV10": {"on_each_member's_sign": {"agree": 3, "disagree": 0}, "on_each_pair's_order": {"agree": 2, "disagree": 0, "too_close_to_tell": 1}, "mean_difference": -0.0567, "mean_absolute_difference_as_percent_of_the_mean_size": 34.0, "mean_absolute_difference_in_changes_between_members_as_percent_of_their_mean_size": 71.4}, "RPBE against r²SCAN+rVV10": {"on_each_member's_sign": {"agree": 0, "disagree": 3}, "on_each_pair's_order": {"agree": 0, "disagree": 2, "too_close_to_tell": 1}, "mean_difference": 0.297, "mean_absolute_difference_as_percent_of_the_mean_size": 178.0, "mean_absolute_difference_in_changes_between_members_as_percent_of_their_mean_size": 271.4}}}, {"quantity": "the reaction energy, in eV", "methods_and_checks": ["Plane-wave PAW DFT on slabs in the DFT code, with no zero-point terms. A learned potential proposed the structures, r²SCAN+rVV10 converged them, and any other method is a single point on those. This sort of step hasn't been checked against measurements. Where 17 of our saddles' energies from the gas were set against experiments, mostly for small molecules on silicon and metals, r²SCAN+rVV10 was off by 0.38 eV on average (70% of their mean size), and too low in 16. On the same structures the error was 0.30 eV (55%) in rev-vdW-DF2, 0.28 eV (51%) in RPBE. RPBE has no dispersion term, so can put a state that dispersion binds, as it does a large adsorbed molecule, far too high. The methods' agreement is therefore also counted without it. A value “on a cluster” is a hybrid's on the slab, corrected to the named method on a cluster that is cut from it, and so isn't independent of that hybrid's."], "members": [{"member": "(001)-2×1", "r²SCAN+rVV10": -0.51, "CCSD(T) on a cluster": -0.5, "HSE06-D3(BJ)": -0.62, "rev-vdW-DF2": -0.56, "RPBE": -0.3, "ωB97M-V": -0.45}, {"member": "(110)", "r²SCAN+rVV10": -0.49, "CCSD(T) on a cluster": -0.49, "HSE06-D3(BJ)": -0.6, "rev-vdW-DF2": -0.52, "RPBE": -0.19, "ωB97M-V": -0.44}, {"member": "(111)", "r²SCAN+rVV10": -0.54, "CCSD(T) on a cluster": -0.6, "HSE06-D3(BJ)": -0.65, "rev-vdW-DF2": -0.57, "RPBE": -0.28, "ωB97M-V on a cluster": -0.55}], "agreement": {"margin": 0.03, "all methods but CCSD(T) on a cluster and RPBE and ωB97M-V on a cluster": {"on_each_member's_sign": {"agree": 3, "disagree": 0}, "on_each_pair's_order": {"agree": 1, "disagree": 0, "too_close_to_tell": 2}}, "all methods": {"on_each_member's_sign": {"agree": 3, "disagree": 0}, "on_each_pair's_order": {"agree": 1, "disagree": 0, "too_close_to_tell": 2}}, "HSE06-D3(BJ) against r²SCAN+rVV10": {"on_each_member's_sign": {"agree": 3, "disagree": 0}, "on_each_pair's_order": {"agree": 1, "disagree": 0, "too_close_to_tell": 2}, "mean_difference": -0.11, "mean_absolute_difference_as_percent_of_the_mean_size": 21.4, "mean_absolute_difference_in_changes_between_members_as_percent_of_their_mean_size": 0.0}, "rev-vdW-DF2 against r²SCAN+rVV10": {"on_each_member's_sign": {"agree": 3, "disagree": 0}, "on_each_pair's_order": {"agree": 1, "disagree": 0, "too_close_to_tell": 2}, "mean_difference": -0.0367, "mean_absolute_difference_as_percent_of_the_mean_size": 7.1, "mean_absolute_difference_in_changes_between_members_as_percent_of_their_mean_size": 40.0}, "ωB97M-V against r²SCAN+rVV10": {"on_each_member's_sign": {"agree": 2, "disagree": 0}, "on_each_pair's_order": {"agree": 0, "disagree": 0, "too_close_to_tell": 1}, "mean_difference": 0.055, "mean_absolute_difference_as_percent_of_the_mean_size": 11.0, "mean_absolute_difference_in_changes_between_members_as_percent_of_their_mean_size": null}, "CCSD(T) on a cluster against r²SCAN+rVV10": {"on_each_member's_sign": {"agree": 3, "disagree": 0}, "on_each_pair's_order": {"agree": 1, "disagree": 0, "too_close_to_tell": 2}, "mean_difference": -0.0167, "mean_absolute_difference_as_percent_of_the_mean_size": 4.5, "mean_absolute_difference_in_changes_between_members_as_percent_of_their_mean_size": 140.0}, "RPBE against r²SCAN+rVV10": {"on_each_member's_sign": {"agree": 3, "disagree": 0}, "on_each_pair's_order": {"agree": 1, "disagree": 0, "too_close_to_tell": 2}, "mean_difference": 0.257, "mean_absolute_difference_as_percent_of_the_mean_size": 50.0, "mean_absolute_difference_in_changes_between_members_as_percent_of_their_mean_size": 180.0}}}]}